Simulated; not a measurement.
{"film": "amorphous In–Zn oxide (In:Zn = 2:1)", "defect": "an oxygen vacancy", "method": "Plane-wave PAW DFT in VASP 6.6.1, with the potentials In_d, Ga_d_GW, Zn, O and H, at 450 eV, in a periodic amorphous cell of about 72 metal atoms, made self-consistent at the one k-point (¼, ¼, ¼). Each run begins with a rough one in PBEsol, which in a charged cell gives a BRMIX warning, as it starts from neutral atoms. Every run is a single point at a structure that r²SCAN relaxed in our DFT code, in a cell that a learned potential had quenched. A defect's structure is a minimum from a search about one site. It needn't be the lowest there, nor its charge the stable one. The cell has one defect for about 100 O, and a uniform background cancels any charge. Its O are matched to the perfect film's by the least movement, which also names any vacant site, and a distance from the defect is from the nearest of that site and its H. r²SCAN and LAK are meta-GGAs, and HSE06 is a screened hybrid. A quadrupole coupling, as NMR sees it, is C_Q = eQV_zz/h, where V_zz is the largest principal value in size of the electric field gradient at the nucleus, with the atoms at rest and no spin. η is that tensor's asymmetry, from 0 to 1, and near 1 the sign of C_Q means little. Q is 2.85783 for ²H, −25.58 for ¹⁷O, 772 for ¹¹⁵In, 107 for ⁷¹Ga and 122 for ⁶⁷Zn, in mb (Pyykkö, Mol. Phys. 116, 1328, 2018), the last good to 8%. The cores are frozen, so their polarisation is left out. The atoms described are any H, any hydroxyl's O, the nearest metal to any H on metal and, where electrons are trapped, the nearby metal or pair of metals whose spheres gain most s electrons in r²SCAN. Beside an H, those must also match the metals that hold the electrons in our DFT code. If that leaves no O or no metal, the most changed one is added, which is that within 4 Å whose 1s level the defect moves most, up or down. In, Ga and Zn count as bonded to O within 2.65, 2.35 and 2.5 Å, and to H within 2.45, 2.2 and 2.25, and H to O within 1.3.", "film's_making": "The film is modelled by 8 cubic, periodic and stoichiometric cells of 168 atoms, with no surface and no hydrogen of their own. A learned potential cooled each from a melt, at 30 K/ps from 1,900 to 700 K, at no pressure. Most compositions were cooled more slowly, but those like this one then tend to crystallise. r²SCAN relaxed the cells to zero pressure, though a cube keeps a shear stress of about 1 GPa, and aged them: it put a vacancy (neutral, and +2) or a proton at each O, or a hydride beside each metal atom, relaxed, undid that and relaxed again, and kept any form that was over 0.04 eV lower with no O–O or metal–metal bond. A wider search can still find lower ones. A sputtered or ALD film isn't made so, and its structure may differ.", "known_errors": "Against PySCF's r²SCAN with all electrons in 11 small molecules, the gradients at In, Ga and Zn were on average 10 to 12% too small with the usual potentials, and 2 to 4% with semicore ones, which free the next s and p shells. With either they were about 4% too small at O, and 3% too large at H. In four cells of amorphous InGaZnO₄, semicore potentials raised In's by 10%, Ga's by 9% and Zn's by 4%. No value here is corrected for that. In five defects' cells with the usual potentials, a cutoff of 600 eV or four k-points moved an element's in r²SCAN by under 1% on average. No larger cell was tried, and no second code has repeated a film.", "lab_check": "Against seven measured couplings of Zn, Ga and O in crystalline oxides and hydroxides, r²SCAN's median miss was 20%, which misses our bar of 15%, LAK's 20% and HSE06's 18%. r²SCAN's were 20 to 26% too small at three Ga, 43% at the one Zn, and up to 17% too large at three O. With semicore potentials, which we tried afterwards, its median miss was 18%. We found none at In or H, or in a film.", "series": "Quadrupole couplings: oxygen vacancies in amorphous In–Zn oxide (In:Zn = 2:1)", "cell": {"name": "cell 8, site 73", "atoms_with_no_defect": "In48 Zn24 O96", "side_Å": 13.08, "film's_density_g/cm³": 6.48}, "charge": "+2", "metals_about_the_vacant_site_in_the_perfect_film": "InZn3", "atoms_within_4_Å_of_the_defect_or_described_below,_by_their_numbers_in_this_cell,_xyz_in_Å": "the vacant site: 0.00 0.00 0.00; O 139: -0.13 -0.33 -1.60; Zn 58: 0.59 1.47 -1.02; Zn 55: -2.08 -0.30 -1.04; Zn 64: -0.13 -1.27 2.04; In 28: 0.95 -2.05 -1.13; O 89: 0.91 -2.25 0.90; O 148: 0.90 2.40 0.72; O 134: 1.07 -0.05 2.91; O 114: -3.01 0.54 0.53; O 106: 2.01 1.00 -2.37; In 34: 2.34 1.42 1.92; O 107: -2.39 1.43 -2.04; O 126: -1.80 -1.11 2.82; O 113: 3.50 0.55 0.36; Zn 62: -2.59 0.73 2.46; Zn 61: 3.34 -0.08 -1.47; O 99: 0.21 3.14 -1.90; O 132: -2.52 -2.07 -1.73; In 41: 0.69 0.17 -3.76; Zn 54: -3.01 2.40 -0.41; O 108: 2.94 -1.90 -1.75", "about_this_form": ["A wider search in r²SCAN has since found a lower form at this site and charge."], "nuclei": [{"nucleus": "¹⁷O of atom 89", "is": "the most changed O within 4 Å", "neighbours_(and_how_many_O_each_metal_has)": "Zn at 1.83 Å (3 O), Zn at 1.97 Å (5 O), In at 2.04 Å (4 O)", "from_the_defect_Å": 2.59, "in_the_perfect_film": "Zn at 1.88 Å (5 O), Zn at 1.90 Å (4 O), In at 2.05 Å (5 O)", "moved_from_there_Å": 0.11, "in_the_perfect_film_in_r²SCAN": {"C_Q_MHz": 4.7, "η": 0.79}, "C_Q_MHz": {"r²SCAN": 5.53, "LAK": 5.15, "HSE06": 5.77}, "η": {"r²SCAN": 0.53, "LAK": 0.53, "HSE06": 0.56}}, {"nucleus": "⁶⁷Zn of atom 64", "is": "the most changed metal within 4 Å", "neighbours": "O at 1.83, 1.84 and 1.93 Å; nearest metal Zn at 3.13 Å", "from_the_defect_Å": 2.41, "in_the_perfect_film": "O at 1.90, 1.91, 1.95 and 2.02 Å; nearest metal In at 3.09 Å", "moved_from_there_Å": 0.4, "in_the_perfect_film_in_r²SCAN": {"C_Q_MHz": -19.7, "η": 0.97}, "C_Q_MHz": {"r²SCAN": 60.0, "LAK": 60.8, "HSE06": 60.6}, "η": {"r²SCAN": 0.38, "LAK": 0.36, "HSE06": 0.43}}], "other_atoms_within_4_Å": {"columns": "the atom (and its neighbours), its distance from the defect in Å, C_Q in MHz in the perfect film in r²SCAN, the same here in r²SCAN, LAK and HSE06, and η here in r²SCAN", "rows": ["O 139 (In2Zn2, was In3Zn) 1.64 2.57 -2.61 -2.46 -2.77 0.68", "Zn 58 (4 O) 1.88 32.7 22.6 22.9 22.9 0.52", "Zn 55 (4 O) 2.34 35.7 22.4 22.9 22.8 0.60", "In 28 (4 O, was 5 O) 2.52 182 94 91 100 0.81", "O 148 (In3Zn) 2.66 2.23 1.75 1.51 1.92 0.53", "O 134 (In2Zn2) 3.10 1.34 1.51 1.43 1.60 0.39", "O 114 (InZn3) 3.11 2.47 2.74 2.76 2.77 0.42", "O 106 (In2Zn2) 3.26 1.79 1.87 1.74 2.02 0.71", "In 34 (6 O) 3.34 157 132 130 139 0.56", "O 107 (In2Zn2) 3.45 2.19 2.12 2.00 2.24 0.53", "O 126 (Zn4) 3.52 2.40 2.62 2.56 2.70 0.62", "O 113 (In3Zn) 3.56 -1.58 -1.52 -1.38 -1.65 0.68", "Zn 62 (4 O) 3.65 11.0 14.9 15.4 15.1 0.59", "Zn 61 (4 O) 3.65 15.7 14.2 14.5 14.4 0.95", "O 99 (In2Zn) 3.68 4.83 4.44 4.11 4.69 0.68", "O 132 (InZn2, was In3Zn) 3.70 -2.52 4.73 4.38 4.97 0.48", "In 41 (6 O) 3.83 282 -291 -290 -308 0.91", "Zn 54 (4 O, was 5 O) 3.87 -22.7 -23.3 -23.8 -24.4 0.34", "O 108 (In3Zn) 3.91 -2.07 -2.18 -2.06 -2.35 0.47"]}, "run_times": ["r²SCAN ground state, with core levels and field gradients, in VASP, 2 runs (167 to 168 atoms): 722 to 753 s each on 16 vCPUs (AMD EPYC, Intel Xeon).", "LAK ground state, with core levels and field gradients, in VASP (167 atoms): 704 s on 16 vCPUs (Intel Xeon).", "HSE06 ground state, with core levels and field gradients, in VASP (167 atoms): 2,421 s on 16 vCPUs (Intel Xeon)."]}